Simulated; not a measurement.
{"formula": "Cs2Li3I5", "space_group": "C2/m", "property": "Seebeck coefficient against doping and temperature", "of": {"carriers": "electrons"}, "method": {"name": "Boltzmann equation at a constant relaxation time, on r²SCAN's bands with spin–orbit coupling and without rVV10", "program": "The DFT code and BoltzTraP2 26.3.1", "known_error": "In our only tests with gaps over 1 eV in r²SCAN, on three oxides and TiCoSb, whose gaps reach 2.2 eV, it fell short of all 14 measured coefficients, typically by a third."}, "notes": ["BoltzTraP2 interpolated the bands from 186 k-points that symmetry leaves distinct, and misses further points near the edges by about 2 meV.", "Each mass is that of one parabolic band with as many electrons and the same conductivity or Seebeck coefficient.", "The values without an axis are for grains of all orientations side by side. In so low a symmetry the axes are the conductivity's principal ones, which are found anew at each doping and temperature.", "While one sign of carrier conducts, the coefficient depends on how the relaxation time changes with energy, and not on its length. The second set of values has scattering in proportion to the density of states, which in doped crystals missed measurements by more, nearly always falling short, and sometimes had the wrong sign.", "The highest power factor is sought among the dopings of 10¹⁷ to 10²¹ per cm³ that give the coefficient the carriers' own sign, and leave the Fermi level within 0.5 eV of the gap.", "Doping only moves the Fermi level in the static crystal's bands, which is crude at 10²¹ per cm³. Phonon drag and polarons are left out, and whether the crystal can be so doped or so heated isn't calculated.", "The remaining notes are on the crystal's structure and ground state.", "The gap of a halide in r²SCAN+rVV10 is typically 25 to 35% too narrow, by our tests.", "With spin–orbit coupling a gap in r²SCAN+rVV10 is usually too narrow, so it needn't be nearer the real one than the gap without."], "values": {"net_doping_per_cm3": [1e+18, 1e+19, 1e+20, 1e+21], "seebeck_coefficient_microvolt_per_K": {"300 K": [-465, -272, -108, -16], "600 K": [-557, -360, -173, -42], "900 K": [-605, -408, -215, -70]}, "seebeck_coefficient_with_scattering_by_density_of_states_microvolt_per_K": {"300 K": [-403, -215, -65, -11], "600 K": [-500, -305, -127, -16], "900 K": [-555, -358, -171, -24]}, "seebeck_coefficient_by_axis_microvolt_per_K": {"best conducting": {"300 K": [-471, -277, -114, -22], "600 K": [-570, -373, -187, -49], "900 K": [-623, -426, -234, -78]}, "second": {"300 K": [-465, -271, -107, 3], "600 K": [-548, -350, -160, -18], "900 K": [-585, -387, -191, -47]}, "third": {"300 K": [-454, -260, -94, -5], "600 K": [-539, -342, -155, -29], "900 K": [-585, -388, -195, -57]}}, "conductivity_over_relaxation_time_1e18_per_ohm_m_s": {"300 K": [0.057, 0.57, 5.3, 31], "600 K": [0.052, 0.51, 4.9, 31], "900 K": [0.046, 0.46, 4.4, 31]}, "conductivity_over_relaxation_time_by_axis_1e18_per_ohm_m_s": {"best conducting": {"300 K": [0.079, 0.79, 7.7, 67], "600 K": [0.076, 0.76, 7.5, 66], "900 K": [0.074, 0.73, 7.3, 65]}, "second": {"300 K": [0.057, 0.56, 5.3, 15], "600 K": [0.05, 0.5, 4.6, 16], "900 K": [0.042, 0.42, 3.9, 17]}, "third": {"300 K": [0.036, 0.36, 3.0, 11], "600 K": [0.029, 0.29, 2.6, 12], "900 K": [0.024, 0.24, 2.2, 12]}}, "fermi_level_above_the_conduction_band_bottom_eV": {"300 K": [-0.07, -0.01, 0.09, 0.39], "600 K": [-0.21, -0.08, 0.06, 0.38], "900 K": [-0.36, -0.18, 0.02, 0.37]}, "conductivity_mass_in_electron_masses": {"300 K": [0.49, 0.5, 0.53, 0.91], "600 K": [0.54, 0.55, 0.58, 0.9], "900 K": [0.61, 0.61, 0.64, 0.91]}, "seebeck_mass_in_electron_masses": {"300 K": [0.8, 0.81, 0.85, 0.54], "600 K": [0.82, 0.82, 0.81, 0.7], "900 K": [0.79, 0.79, 0.78, 0.8]}, "highest_power_factor_over_relaxation_time_1e10_W_per_m_K2_s": {"300 K": 6.3, "600 K": 15, "900 K": 22}, "doping_at_that_power_factor_per_cm3": {"300 K": 7e+19, "600 K": 1e+20, "900 K": 2e+20}, "seebeck_coefficient_at_that_power_factor_microvolt_per_K": {"300 K": -130, "600 K": -159, "900 K": -167}, "gap_of_these_bands_eV": 4.39}, "structure": {"cell": {"a": 16.652, "b": 4.653, "c": 10.834, "beta": 115.58}, "sites": [["Cs", "4i", 0.1841, 0, 0.7256], ["Li", "2a", 0, 0, 0], ["Li", "4i", 0.4489, 0, 0.7071], ["I", "2d", 0, 0.5, 0.5], ["I", "4i", 0.1418, 0, 0.3079], ["I", "4i", 0.3972, 0, 0.0588]], "relaxed_in": "r²SCAN+rVV10", "starting_structure": "a calculated one from the Materials Project"}, "ground_state": {"method": "r²SCAN+rVV10", "program": "dft", "energy_above_hull_meV_per_atom": 0, "magnetic_order": "none"}, "notes_on_the_results": {"notes": ["The bands have a gap of 4.39 eV, against a gap of 4.65 eV without spin–orbit coupling.", "Within 0.3 eV of their bottom, the conduction bands have minima at Γ (one valley) and at the zone-boundary point k = (1, 0, 0) (one valley, 0.01 eV higher). Here k is in the reciprocal axes of the conventional cell. Valleys with a barrier of under 15 meV between them count as one."]}, "run_times": {"this_property": ["r²SCAN single point, 2 runs (10 atoms): 10 s (30 k-points) and 18 s (108 k-points) on 4 vCPUs (AMD EPYC).", "r²SCAN single point with band energies (10 atoms, 30 k-points, bands at 63 k-points): 10 s on 16 vCPUs (AMD EPYC).", "r²SCAN single point with band energies (10 atoms, 30 k-points, bands at 10 k-points): 12 s on 4 vCPUs (AMD EPYC).", "r²SCAN+SOC single point with band energies, 3 runs (10 atoms, 30 k-points): from 18 s (bands at 35 k-points) to 39 s (bands at 92 k-points) on 16 vCPUs (AMD EPYC), summing to 94 s.", "BoltzTraP2, band interpolation and Boltzmann transport (10 atoms, 14 bands, 186 irreducible k-points): 4 s on 4 vCPUs (Intel Xeon).", "BoltzTraP2, band interpolation and search for valleys (10 atoms, 14 bands, 186 irreducible k-points): 2 s on 4 vCPUs (Intel Xeon).", "Together these used 31 vCPU-minutes."]}}